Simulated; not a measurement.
{"formula": "AuSb", "space_group": "Fm-3m", "property": "Mössbauer parameters", "of": {"nucleus": "197Au"}, "method": {"name": "r²SCAN", "program": "dft", "known_error": "In our tests on ten salts, and no alloy, its splittings missed the measured ones by 0.4 mm/s on average, and by as much where they were small."}, "notes": ["The parameters are for atoms at rest. They are calculated with harder PAW data than usual. Velocities are for the γ ray of 77.3 keV.", "The line was fitted to shifts from −1.47 to +2.45 mm/s, so one outside that range may be further off.", "The values leave out spin–orbit coupling."], "values": {"sites": {"Au": {"isomer_shift_mm_per_s": null, "quadrupole_splitting_mm_per_s": 0}}}, "structure": {"cell": {"a": 5.7}, "sites": [["Au", "4a", 0, 0, 0], ["Sb", "4b", 0.5, 0.5, 0.5]], "relaxed_in": "r²SCAN", "starting_structure": "a calculated one, made by putting other elements into a structure from the Materials Project or the Crystallography Open Database and relaxing it with the learned potential PET-OMat"}, "ground_state": {"method": "r²SCAN", "program": "dft", "energy_above_hull_meV_per_atom": 27, "magnetic_order": "none"}, "notes_on_the_results": {"notes": ["At Au the isomer shift comes out as +3.72 mm/s.", "By Löwdin's projections, Au's d orbitals hold 9.61 electrons. These counts move charge from anions to cations, so they compare only between sites with like neighbours, and to about 0.03 electron.", "The isomer shift is against a source in Pt, from the density at the nucleus by a straight line that is fitted to the measured shifts of 12 sites. It misses those by nearly a fifth of their range, so the shift isn't given as a value."]}, "run_times": {"this_property": ["r²SCAN single point with electric field gradients, 2 runs (2 atoms, 800 eV cutoff): 27 s (20×20×20 k-mesh) and 48 s (28×28×28 k-mesh) on 4 vCPUs (Intel Xeon).", "r²SCAN single point (2 atoms, 17×17×17 k-mesh): 9 s on 4 vCPUs (Intel Xeon).", "Together these used 5.6 vCPU-minutes."]}}